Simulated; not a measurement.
{"formula": "Gd2NCl3", "space_group": "Pbcn", "property": "surface energy and band edges", "of": {"face": "(1 1 0)", "termination": "half a plane of Cl, with Cl at 0.85 Å beneath it as cut", "pattern": "2 of 2 that end so"}, "method": {"name": "r²SCAN on a slab, with HSE06 for the band edges that are marked so", "program": "dft", "known_error": "Magnets with a gap are untested, and on ten faces of other crystals ionisation energies were on average 0.8 eV too low in r²SCAN and 0.4 eV off in HSE06, and up to 1.7 and 1.1 too low."}, "notes": ["The slab was started in the crystal's magnetic order, and no other was tried at the face.", "The moments are sizes, for each element's outermost atoms, however deep those lie. Each is within a sphere whose radius is about 0.4 of its atom's shortest bond, so a change in that bond at the face changes the value by that alone.", "The cut leaves half of one plane on each side, and a face that ends in a whole plane can have very different values.", "The cut breaks 13.3 Gd–Cl (2.86 to 2.97 Å) bonds per nm², for the two new faces together.", "The slab's atoms weren't shaken in DFT, so any distortion that orders the orbitals at the face may have been missed. In our tests with a U on six faces whose ions have a choice of orbitals, shaking lowered two surface energies, by 12 and 23%.", "The slab is bare and stoichiometric. A learned potential (PET-OMat, with Tb for Gd) chose its cut and starting positions, from which r²SCAN relaxed it, with its middle held. A reconstruction may have been missed.", "The remaining notes are on the crystal's structure and ground state.", "The gap of a halide in r²SCAN is typically 25 to 35% too narrow, by our tests.", "r²SCAN can choose the wrong magnetic order, or give one to a crystal that really has none."], "values": {"surface_energy_J_per_m2": 0.36, "ionisation_energy_eV": 6.57, "electron_affinity_eV": 2.94, "ionisation_energy_hse06_eV": 7.07, "electron_affinity_hse06_eV": 2.33, "gap_at_face_eV": 3.63, "tensile_surface_stress_averaged_over_directions_N_per_m": 0.4, "outer_atoms_move_out_from_slab_middle_A": {"Cl": -0.22}, "moment_within_spheres_of_topmost_atoms_μB": {"Gd": 6.83}, "their_moment_within_spheres_in_the_crystal_μB": {"Gd": 6.85}}, "structure": {"cell": {"a": 13.065, "b": 6.738, "c": 6.144}, "sites": [["Gd", "8d", 0.0916, 0.1731, 0.0069], ["N", "4c", 0, 0.9905, 0.25], ["Cl", "4c", 0, 0.4992, 0.25], ["Cl", "8d", 0.2198, 0.1382, 0.3928]], "relaxed_in": "r²SCAN", "starting_structure": "a calculated one from the Materials Project", "slab": {"atoms": 72, "thickness_A": 18.0, "surface_cell": {"a": 6.14, "b": 14.7, "gamma": 90.0}}}, "ground_state": {"method": "r²SCAN", "program": "dft", "energy_above_hull_meV_per_atom": 0, "magnetic_order": "antiferromagnetic"}, "notes_on_the_results": {"notes": ["Another cut of this face gives 0.34 J/m²."]}, "run_times": {"this_property": ["The learned potential PET-OMat, first guess at the structure, which DFT may not use (24 atoms): 12 s on 4 vCPUs (AMD EPYC).", "The learned potential PET-OMat, screening and relaxations of candidate slabs, 4 runs: from 83 s (at most 96 atoms, 1 face) to 10 min (at most 96 atoms, 14 faces) on 16 vCPUs, summing to 17 min.", "r²SCAN relaxation in a fixed cell, 8 runs (spin-polarised, cell with vacuum): from 44 s (24 atoms, 9 k-points, 6 steps) to 2.9 min (72 atoms, 6 k-points, 6 steps) on 16 vCPUs (AMD EPYC), summing to 12 min.", "r²SCAN single point, 14 runs (spin-polarised): from 20 s (24 atoms, 24 k-points) to 2.4 min (72 atoms, 8 k-points, cell with vacuum) on 16 vCPUs (AMD EPYC), summing to 13 min.", "r²SCAN single point (24 atoms, 4 k-points, spin-polarised, cell with vacuum): 31 s on 4 vCPUs (AMD EPYC).", "r²SCAN single point with band energies, 5 runs (spin-polarised): from 12 s (24 atoms, 18 k-points, bands at 1 k-point) to 4.6 min (72 atoms, 8 k-points, bands at 14 k-points, cell with vacuum) on 16 vCPUs (AMD EPYC), summing to 14 min.", "r²SCAN single point with band energies (24 atoms, 12 k-points, bands at 1 k-point, spin-polarised): 36 s on 4 vCPUs (AMD EPYC).", "HSE06 single point with band energies (24 atoms, 12 k-points, bands at 3 k-points, spin-polarised): 49 s on 16 vCPUs (AMD EPYC).", "HSE06 single point, 4 runs (spin-polarised, cell with vacuum): from 49 s (24 atoms, 4 k-points) to 2.1 min (48 atoms, 2 k-points) on 16 vCPUs (AMD EPYC), summing to 6.7 min.", "Together these used 17 vCPU-hours.", "These runs were for 4 cuts of its faces together."]}}